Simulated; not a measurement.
{"formula": "Ni2ZrAl", "space_group": "Fm-3m", "property": "relaxed structure and ground state", "method": {"name": "r²SCAN", "program": "VASP 6.6.1", "in_general": "The crystal is relaxed with density functional theory in VASP, a plane-wave PAW code, using r²SCAN, a meta-GGA functional, with spin. DFT starts from a learned potential's guess (PET-MAD or PET-OMat) where that lies near the starting structure, and from the starting structure too where the guess goes far. A few collinear magnetic orders are tried wherever a moment survives, and the relaxation keeps the starting symmetry unless such an order lowers it. All this is at 0 K, for perfectly ordered crystals, without zero-point energy, spin–orbit coupling, a Hubbard U or long-range dispersion forces. VASP gives the energies, forces and stresses, and our own optimiser moves the atoms and the cell, with the stress corrected for the finite cutoff."}, "structure": {"cell": {"a": 6.081}, "sites": [["Ni", "8c", 0.25, 0.25, 0.25], ["Zr", "4a", 0, 0, 0], ["Al", "4b", 0.5, 0.5, 0.5]], "relaxed_in": "r²SCAN", "starting_structure": "a calculated one from the Materials Project", "before_relaxation": {"space_group": "Fm-3m", "cell": {"a": 6.08}, "sites": [["Ni", "8c", 0.25, 0.25, 0.25], ["Zr", "4a", 0, 0, 0], ["Al", "4b", 0.5, 0.5, 0.5]]}}, "values": {"volume_Å3_per_atom": 14.06, "density_g_per_cm3": 6.96, "formation_energy_eV_per_atom": -0.606, "cohesive_energy_eV_per_atom": 5.24, "band_gap_eV": 0.0, "magnetic_order": "none"}, "notes_on_the_results": {"notes": ["Relaxed Ni₂ZrAl: space group Fm-3m, 4 atoms in the primitive cell, 14.06 Å³ per atom, 6.96 g/cm³", "Neighbours: Ni has 4 Al at 2.63 Å, 4 Zr at 2.63 Å and 6 Ni at 3.04 Å. Zr has 8 Ni at 2.63 Å and 6 Al at 3.04 Å. Al has 8 Ni at 2.63 Å and 6 Zr at 3.04 Å.", "Formation energy: −0.606 eV per atom, from ferromagnetic fcc Ni (space group Fm-3m), ω-Zr (space group P6/mmm, lower in r²SCAN than its usual form) and fcc Al (space group Fm-3m).", "Cohesive energy: 5.24 eV per atom, from free atoms. The elements' own are Ni 4.63, Zr 5.68, Al 3.60. These all leave out spin–orbit coupling, which usually lowers a free atom's energy more than a bound one's, and so would probably lower the crystal's cohesive energy by up to about 0.07 eV per atom.", "Magnetism: no moments. No lower state came from starting with parallel or opposed spins.", "Band gap (r²SCAN): none, so it is a metal. The density of states at the Fermi level, averaged over about 0.1 eV, is 0.79 per eV per atom."]}, "run_times": {"this_calculation": ["VASP, r²SCAN single point, 16 runs (light settings): from 43 s (4 atoms, 432 k-points) to 9.8 min (8 atoms, 256 k-points, spin-polarised) on 4 vCPUs (AMD EPYC), summing to 65 min.", "The learned potential PET-OMat, finite-difference Hessian to precondition DFT's relaxation, 2 runs (4 atoms): 9 to 11 s each on 4 vCPUs (Intel Xeon).", "VASP, r²SCAN relaxation, 2 runs (4 atoms): 60 s (7×7×7 k-mesh, 1 step) and 4.5 min (2,000 k-points, 2 steps) on 4 vCPUs (AMD EPYC).", "VASP, r²SCAN single point with band energies (4 atoms, 9×9×9 k-mesh, bands at 72 k-points): 2.0 min on 4 vCPUs (AMD EPYC).", "Together these used 4.9 vCPU-hours."]}}